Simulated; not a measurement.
{"formula": "LaCo2AlC", "space_group": "Cmcm", "property": "plasma frequency and Fermi velocity", "method": {"name": "r²SCAN", "program": "The DFT code and BoltzTraP2 26.3.1", "known_error": "In our tests on 28 metals, its plasma frequencies missed the measured ones by 13% in the median and were mostly too high, most of all in the magnets Fe and FeSn, at 1.7 and 2.6 times the measured."}, "notes": ["BoltzTraP2 interpolated the bands from 336 irreducible k-points. The sums over the Fermi surface are at 300 K, without spin–orbit coupling. The plasma frequency is Drude's, unscreened. All electrons are taken to have one mean free path λ, which isn't calculated. Correlations that make electrons heavier are left out.", "These are the figures of the magnetic order that is given, and can change much with that order.", "The remaining notes are on the crystal's structure and ground state.", "r²SCAN puts the magnetic metals Cr, Fe and Co too low in energy beside many of their compounds, so one that has been made can seem unstable, most of all where that element is among its competing phases."], "caution": "The crystal's structure or ground state is in some doubt; see the notes after the results.", "values": {"plasma_frequency_eV": 2.23, "rms_fermi_velocity_1e5_m_per_s": 2.31, "resistivity_times_mean_free_path_1e-16_ohm_m2": 24.9, "lowest_plasma_frequency_eV": 1.7, "highest_plasma_frequency_eV": 2.81, "resistivity_times_mean_free_path_along_best_axis_1e-16_ohm_m2": 16.4, "resistivity_times_mean_free_path_along_worst_axis_1e-16_ohm_m2": 41.3}, "structure": {"cell": {"a": 4.124, "b": 10.812, "c": 6.794}, "sites": [["La", "4c", 0, 0.4386, 0.25], ["Co", "8f", 0, 0.1575, 0.0671], ["Al", "4c", 0, 0.7231, 0.25], ["C", "4a", 0, 0, 0]], "relaxed_in": "r²SCAN", "starting_structure": "a calculated one from the Alexandria database"}, "ground_state": {"method": "r²SCAN", "program": "dft", "energy_above_hull_meV_per_atom": 139, "magnetic_order": "antiferromagnetic"}, "notes_on_the_results": {"notes": ["The plasma frequency is 2.81 eV along c, 2.03 along a and 1.70 along b, with a root mean square of 2.23. On their own k-mesh, these sums have 0.54 states per eV and atom at the Fermi level.", "The resistivity times λ is 16.4 × 10⁻¹⁶ Ω m² along c, 28.0 along a and 41.3 along b, with a harmonic mean of 24.9.", "The remaining notes are on the crystal's structure and ground state.", "DFT often gives a metal weak moments that the real one lacks, so this one's may not be real."]}, "run_times": {"this_property": ["r²SCAN single point with band energies, 5 runs (20 atoms, 336 k-points, spin-polarised): from 53 s (bands at 54 k-points) to 4.0 min (bands at 320 k-points) on 16 vCPUs, summing to 10 min.", "BoltzTraP2, band interpolation and Boltzmann transport, 3 runs (20 atoms, 20 bands): from 4 s (132 irreducible k-points) to 5 s (336 irreducible k-points) on 4 vCPUs (AMD EPYC), summing to 14 s.", "Together these used 2.8 vCPU-hours."]}}